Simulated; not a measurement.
{"material": "amorphous Si₃N₄", "defect": "Yb in place of Si", "method": "These results are calculated by density functional theory, in the hybrid HSE06 unless a key names another functional. The film is modelled by 6 periodic cells, with no surface, which were chosen from 32 for a low energy, a wide gap and few dangling bonds. First learned NEP potentials quenched them from the melt at about 20 K/ps and a chosen density, with springs against gas molecules, and the learned PET-MAD-S 1.6 annealed those. r²SCAN then aged each by keeping whichever of over 100 local disturbances lowered it, and r²SCAN+rVV10 relaxed it to zero stress. Plain r²SCAN then relaxed its atoms once more. Each site is a random Si atom of a cell. The film only relaxes about the defect, and isn't melted or annealed with it, so an impurity that was there during growth may be bonded otherwise. Our plane-wave PAW DFT code relaxed each charge at fixed volume and spin, first in r²SCAN (500 eV) from distorted starts and from the neighbouring charges' structures, and then in HSE06 (450 eV) from the best of those, at Γ. Spin–orbit coupling and zero-point motion are left out. Charged cells have Kumagai and Oba's correction, and vertical levels that of Gake et al., both in our own code, with the film's dielectric constants from perturbation theory in r²SCAN, at Γ in one to three of its cells.", "known_error": "In our tests, mostly on vacancies, H and main-group guests in oxides and nitrides, a site's thermodynamic level in HSE06 moved by 0.05 eV in VASP at the same structures (root mean square), by 0.2 in a cell four times as large, and by 0.2 with 60% more starts, which moved a mean of six sites by 0.1. Most hardly moved, and a few by 1 eV or more. Those starts moved HSE06's vertical levels by 0.4 eV, and formation energies in both HSE06 and r²SCAN by 0.2, apart from two sites in Si₃N₄. Where we compared them, HSE06's gaps of such cells lay from about 1.5 eV under measured ones (SiO₂ and AlN) to about 1 over (Nb₂O₅), so whether a level near an edge is in a real film's gap isn't settled.", "check_against_measurements": "We found no measured level of an identified defect in an amorphous nitride. In HSE06, eleven vertical levels in amorphous oxides were 0.9 eV from measured absorption, photoemission and detrapping energies (root mean square), which misses our bar of 0.6, though an absorption also has the attraction that these leave out. The error in a change was 1.2 eV, against 2.1 for predicting none. HSE06's thermodynamic levels in two silicate glasses failed against redox potentials in melts: under 80% of pairs were in order, and changes were worse than predicting none. A melt compensates each charge and these cells don't, and the errors follow the defect's charge, by about 1 eV for each unit.", "warnings": ["Where a relaxed state has an unpaired hole on the film's anions, its spin was only tried parallel to the 4f shell's."], "definitions": "A level is the Fermi level at which two relaxed charges are equal in energy, whatever barrier lies between them. A vertical level keeps the atoms of its first charge, and has no attraction between electron and hole. Each method's edges are its own highest filled and lowest empty levels of the same cell with nothing added. They can be tail states, and they and the film's own traps can lie on the miscoordinated atoms that a fast quench leaves. U is the level at which a charge gains an electron less that at which it loses one. It is given only at sites where every carrier is on or beside the defect, and the spin on the Yb changes in both steps with no bond between anions made or broken, so its mean needn't be the difference of the mean levels. A carrier counts as spread if under about half of it lies in a sphere of 15 atoms' volume. So small a cell can't hold a shallow, hydrogen-like state. A state with no unpaired electron is spin-restricted. Each method has its own state of each charge, which is the lowest that it found, except that one with a spread carrier has to be 0.7 eV lower to count, and one with a carrier trapped elsewhere 0.5 eV. Charges that weren't tried can be lower, as the film itself can trap further carriers. A bond is any contact within 0.45 Å of the covalent radii's sum that no third atom bridges at over 80°. Formation energies have the Fermi level at the method's own valence edge, and exchange atoms with fcc Yb and Si. They leave out what the glass itself gained, where undoing the defect shows a gain. If the Yb held all the change, its formal valence would be the charge plus 4. An atom's spin or share is that in its Voronoi cell.", "charges_tried": ["0", "−1", "−2"], "site": "3 of 6", "place_angstrom": [1.0, 5.84, 5.91], "bonds_of_the_Si_that_was_there_in_r2scan": "N at 1.74, N at 1.77, N at 1.78, N at 1.81 Å", "the_host_cells_atoms_by_number_of_bonds_in_r2scan": {"N": {"2": 2, "3": 58, "4": 4}, "Si": {"4": 46, "5": 2}}, "structure_before_relaxing_made_from_the_r2scan_host": {"lattice_angstrom": [[10.363, -0.041, -0.136], [-0.044, 10.863, -0.003], [-0.137, -0.004, 10.615]], "positions_angstrom": {"N1": [3.04, 2.51, 8.43], "N2": [-0.09, 9.05, 1.24], "N3": [1.96, 9.87, 6.26], "N4": [-0.07, 11.38, 4.75], "N5": [0.28, 3.41, 8.57], "N6": [6.81, 1.57, 6.49], "N7": [0.49, 6.35, 8.91], "N8": [5.92, 7.85, 3.99], "N9": [4.31, 0.57, 6.84], "N10": [3.05, 3.86, 4.14], "N11": [4.93, 1.54, 4.39], "N12": [10.06, 4.34, 0.41], "N13": [9.51, 6.53, 1.94], "N14": [2.11, 1.58, 4.83], "N15": [7.26, 5.48, 0.38], "N16": [8.99, 7.84, 4.51], "N17": [4.69, 0.67, 9.92], "N18": [4.78, 9.0, 10.05], "N19": [0.64, 0.8, 7.42], "N20": [9.69, 5.72, 6.24], "N21": [2.15, 7.24, 5.91], "N22": [6.83, 2.34, 9.8], "N23": [4.6, 6.34, 0.4], "N24": [0.63, 3.12, 2.92], "N25": [9.13, 1.8, 0.97], "N26": [2.05, 4.66, 6.71], "N27": [8.69, 7.51, 9.84], "N28": [7.23, 5.23, 6.66], "N29": [8.1, 3.93, 2.38], "N30": [4.66, 8.51, 6.81], "N31": [4.69, 3.41, 6.43], "N32": [3.4, 6.92, 8.5], "N33": [0.88, 5.75, 4.14], "N34": [4.54, 5.79, 5.53], "N35": [4.69, 3.61, 0.44], "N36": [1.81, 2.39, 0.62], "N37": [10.05, 8.76, 7.19], "N38": [7.55, 8.2, 1.79], "N39": [2.55, 10.18, 0.77], "N40": [6.65, 3.65, 4.76], "N41": [8.69, -0.62, 2.88], "N42": [6.31, 1.79, 1.8], "N43": [3.6, 1.41, 2.37], "N44": [8.1, 1.71, 3.92], "N45": [7.56, 7.81, 6.54], "N46": [8.73, 0.95, 8.56], "N47": [0.87, 8.62, 3.64], "N48": [9.04, 2.95, 6.47], "N49": [3.75, 7.38, 2.89], "N50": [0.96, 0.48, 2.42], "N51": [7.62, 5.99, 4.08], "N52": [3.59, 9.48, 4.52], "N53": [2.67, 10.45, 8.66], "N54": [5.63, 10.14, 2.57], "N55": [8.56, 5.0, 8.76], "N56": [6.17, 7.05, 8.76], "N57": [2.23, 7.42, 0.35], "N58": [7.39, 10.55, 0.2], "N59": [5.56, 5.2, 2.7], "N60": [2.22, 4.71, 9.71], "N61": [8.18, 10.38, 5.86], "N62": [0.71, 9.08, 9.41], "N63": [2.53, 4.99, 1.76], "N64": [6.62, 9.94, 8.14], "Si65": [9.86, 1.98, 7.73], "Si66": [3.51, 10.14, 10.1], "Si67": [7.54, 6.21, 9.46], "Si68": [3.42, 2.16, 3.93], "Si69": [7.61, 0.29, 7.33], "Si70": [-0.07, 7.1, 3.56], "Si71": [3.61, 1.02, 8.36], "Si72": [1.25, 0.56, 5.87], "Si73": [4.93, 6.43, 3.76], "Si74": [6.28, 8.32, 7.52], "Si75": [5.98, 10.22, 9.72], "Si76": [5.22, 0.94, 2.8], "Si77": [3.81, 9.92, 6.21], "Si78": [7.52, 7.58, 3.44], "Si79": [2.05, 8.69, 4.9], "Si80": [8.7, 0.21, 4.36], "Si81": [7.75, 2.52, 5.39], "Si82": [1.98, 3.71, 8.28], "Si83": [2.07, 6.41, 9.5], "Si84": [8.74, 4.54, 7.14], "Si85": [10.15, 4.77, 9.37], "Si86": [2.92, 3.82, 0.46], "Si87": [9.01, 7.86, 0.9], "Si88": [2.27, 0.89, 1.43], "Si89": [0.0, 9.91, 2.71], "Si90": [6.99, 4.6, 3.44], "Si91": [5.61, 5.08, 0.93], "Si92": [0.8, 1.6, 3.7], "Si93": [5.21, 1.77, 6.05], "Si94": [1.71, 4.5, 3.22], "Si95": [7.26, 9.9, 1.81], "Si96": [1.07, 9.98, 7.97], "Si97": [3.63, 7.11, 6.8], "Si98": [0.2, 2.86, 1.2], "Si99": [5.88, 4.57, 6.0], "Si100": [3.42, 4.32, 5.73], "Si101": [7.94, 2.22, 2.23], "Si102": [5.66, 2.2, 0.15], "Si103": [3.22, 6.58, 1.46], "Si104": [8.75, 5.05, 1.27], "Si105": [8.83, 8.81, 6.04], "Si106": [4.71, 7.31, 9.63], "Si107": [1.38, 8.93, 0.37], "Si108": [10.0, 7.84, 8.69], "Si109": [8.15, 6.4, 5.68], "Si110": [8.03, 1.26, 10.16], "Si111": [4.7, 8.87, 3.36], "Yb112": [1.0, 5.84, 5.91]}}, "gap_in_hse06_ev": 4.19, "gap_in_r2scan_ev": 3.3, "levels": [{"charges": "0/−1", "above_valence_edge_in_hse06_ev": 0.4, "below_conduction_edge_in_hse06_ev": 3.78, "above_valence_edge_in_r2scan_ev": 0.14, "notes_on_hse06": ["Here the spin changes on the atoms beside the Yb, and hardly on the Yb itself."]}, {"charges": "−1/−2", "above_valence_edge_in_hse06_ev": 4.11, "below_conduction_edge_in_hse06_ev": 0.07, "above_valence_edge_in_r2scan_ev": 2.87}], "vertical_levels": [{"from_charge": "0", "to_charge": "−1", "above_valence_edge_in_hse06_ev": 1.24, "below_conduction_edge_in_hse06_ev": 2.94}, {"from_charge": "−1", "to_charge": "−2", "above_valence_edge_in_hse06_ev": 4.7, "below_conduction_edge_in_hse06_ev": -0.51, "notes_on_hse06": ["Here it lies within the conduction band."]}, {"from_charge": "−2", "to_charge": "−1", "above_valence_edge_in_hse06_ev": 3.46, "below_conduction_edge_in_hse06_ev": 0.73}], "states_in_hse06": [{"charge": "0", "unpaired_electrons": 2, "carriers": "on or beside the defect", "lowest_of_the_charges_tried_at_fermi_levels": "below 0.40 eV", "formation_energy_in_r2scan_ev": 0.87, "bonds_of_the_added_Yb": "N at 2.13, N at 2.14, N at 2.16, N at 2.30, N at 2.49, N at 2.68 Å", "atoms_with_most_spin": [{"atom": "Yb112", "spin": 0.98}, {"atom": "N20", "spin": 0.62, "from_the_added_atom_angstrom": 2.1, "bonds": "Si at 1.70, Si at 1.71, Yb at 2.13 Å"}, {"atom": "N55", "spin": 0.19, "from_the_added_atom_angstrom": 3.9, "bonds": "Si at 1.68, Si at 1.76, Si at 1.77 Å"}], "other_minima": [{"uncorrected_energy_over_this_in_hse06_ev": -0.38, "unpaired_electrons": 2, "carriers": "some trapped elsewhere in the film"}, {"uncorrected_energy_over_this_in_hse06_ev": 0.22, "unpaired_electrons": 2}], "unpaired_electrons_tried_in_either_method": [2], "starts": {"HSE06": 3, "r²SCAN": 9}, "largest_force_ev_per_angstrom": 0.035, "relaxed_positions_of_atoms_that_moved_over_0.15_angstrom": {"N1": [3.1, 2.44, 8.63], "N16": [9.01, 7.93, 4.38], "N20": [9.18, 5.55, 6.31], "N21": [2.5, 7.41, 5.73], "N26": [2.17, 4.56, 6.89], "N28": [6.84, 5.09, 6.95], "N31": [4.57, 3.27, 6.36], "N37": [10.12, 8.44, 7.04], "N48": [8.94, 2.87, 6.56], "N51": [7.49, 6.01, 4.23], "N52": [3.67, 9.6, 4.47], "Si79": [2.16, 8.75, 4.78], "Si84": [8.4, 4.35, 7.26], "Si97": [3.78, 7.1, 6.72], "Si99": [5.71, 4.43, 5.98], "Si105": [8.83, 8.68, 5.95], "Si109": [7.68, 6.24, 5.91], "Yb112": [0.85, 6.19, 6.34]}}, {"charge": "−1", "unpaired_electrons": 1, "carriers": "on or beside the defect", "lowest_of_the_charges_tried_at_fermi_levels": "above 0.40 eV and below 4.11 eV", "formation_energy_in_r2scan_ev": 1.0, "correction_included_in_hse06_ev": -0.04, "bonds_of_the_added_Yb": "N at 2.06, N at 2.17, N at 2.17, N at 2.33, N at 2.49, N at 2.74 Å", "atoms_with_most_spin": [{"atom": "Yb112", "spin": 0.98}], "unpaired_electrons_tried_in_either_method": [1], "starts": {"HSE06": 1, "r²SCAN": 10}, "largest_force_ev_per_angstrom": 0.027, "relaxed_positions_of_atoms_that_moved_over_0.15_angstrom": {"N1": [3.09, 2.43, 8.63], "N16": [9.01, 7.93, 4.38], "N20": [9.21, 5.53, 6.2], "N21": [2.48, 7.42, 5.74], "N26": [2.17, 4.54, 6.89], "N28": [6.88, 5.13, 6.95], "N31": [4.59, 3.29, 6.38], "N37": [10.12, 8.49, 7.06], "N48": [8.96, 2.87, 6.58], "N51": [7.4, 6.05, 4.21], "N52": [3.65, 9.62, 4.47], "Si79": [2.15, 8.75, 4.79], "Si84": [8.48, 4.43, 7.22], "Si97": [3.77, 7.11, 6.72], "Si99": [5.74, 4.46, 6.01], "Si105": [8.83, 8.68, 5.95], "Si109": [7.76, 6.24, 5.88], "Yb112": [0.82, 6.15, 6.34]}}, {"charge": "−2", "unpaired_electrons": 0, "carriers": "on or beside the defect", "lowest_of_the_charges_tried_at_fermi_levels": "above 4.11 eV", "formation_energy_in_r2scan_ev": 3.87, "correction_included_in_hse06_ev": 0.4, "bonds_of_the_added_Yb": "N at 2.13, N at 2.23, N at 2.24, N at 2.45, N at 2.52, N at 2.79 Å", "unpaired_electrons_tried_in_either_method": [0], "starts": {"HSE06": 1, "r²SCAN": 9}, "largest_force_ev_per_angstrom": 0.042, "relaxed_positions_of_atoms_that_moved_over_0.15_angstrom": {"N1": [3.09, 2.42, 8.67], "N16": [9.0, 7.94, 4.37], "N20": [9.18, 5.5, 6.13], "N21": [2.54, 7.45, 5.67], "N26": [2.18, 4.48, 6.9], "N28": [6.86, 5.13, 6.96], "N31": [4.6, 3.28, 6.37], "N33": [0.9, 5.84, 3.96], "N37": [10.09, 8.57, 7.1], "N48": [8.95, 2.86, 6.58], "N51": [7.35, 6.07, 4.2], "N52": [3.64, 9.66, 4.44], "Si79": [2.15, 8.77, 4.77], "Si84": [8.48, 4.45, 7.19], "Si97": [3.76, 7.11, 6.7], "Si99": [5.73, 4.46, 6.01], "Si109": [7.75, 6.23, 5.88], "Yb112": [0.84, 6.2, 6.38]}}]}